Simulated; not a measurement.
{"formula": "Pt7Sn3", "space_group": "C2/m", "property": "plasma frequency and Fermi velocity", "method": {"name": "r²SCAN", "program": "The DFT code and BoltzTraP2 26.3.1", "known_error": "In our tests on 28 metals, its plasma frequencies missed the measured ones by 13% in the median and were mostly too high, most of all in the magnets Fe and FeSn, at 1.7 and 2.6 times the measured."}, "notes": ["BoltzTraP2 interpolated the bands from 1016 irreducible k-points. The sums over the Fermi surface are at 300 K, without spin–orbit coupling. The plasma frequency is Drude's, unscreened. All electrons are taken to have one mean free path λ, which isn't calculated. Correlations that make electrons heavier are left out."], "values": {"plasma_frequency_eV": 2.46, "rms_fermi_velocity_1e5_m_per_s": 3.98, "resistivity_times_mean_free_path_1e-16_ohm_m2": 34.7, "lowest_plasma_frequency_eV": 2.1, "highest_plasma_frequency_eV": 2.65, "resistivity_times_mean_free_path_along_best_axis_1e-16_ohm_m2": 30.1, "resistivity_times_mean_free_path_along_worst_axis_1e-16_ohm_m2": 45.8}, "structure": {"cell": {"a": 15.632, "b": 3.942, "c": 5.58, "beta": 99.9}, "sites": [["Pt", "2a", 0, 0, 0], ["Pt", "4i", 0.2077, 0, 0.6487], ["Pt", "4i", 0.4055, 0, 0.207], ["Pt", "4i", 0.4037, 0, 0.7017], ["Sn", "2c", 0, 0, 0.5], ["Sn", "4i", 0.1879, 0, 0.1281]], "relaxed_in": "r²SCAN", "starting_structure": "a calculated one from the Alexandria database"}, "ground_state": {"method": "r²SCAN", "program": "dft", "energy_above_hull_meV_per_atom": 78, "magnetic_order": "none"}, "notes_on_the_results": {"notes": ["The plasma frequency is 2.65 eV along b, 2.60 normal to the bc plane and 2.10 along c, with a root mean square of 2.46. On their own k-mesh, these sums have 0.25 states per eV and atom at the Fermi level.", "The resistivity times λ is 30.1 × 10⁻¹⁶ Ω m² along b, 31.9 at 2° from the normal to the bc plane and 45.8 at 2° from c, with a harmonic mean of 34.7."]}, "run_times": {"this_property": ["r²SCAN single point with band energies, 5 runs (10 atoms, 288 k-points): from 23 s (bands at 148 k-points) to 58 s (bands at 1,016 k-points) on 16 vCPUs (Intel Xeon), summing to 3.0 min.", "BoltzTraP2, band interpolation and Boltzmann transport, 3 runs (10 atoms, 6 bands): from 4 s (403 irreducible k-points) to 9 s (1,016 irreducible k-points) on 4 vCPUs (AMD EPYC), summing to 18 s.", "Together these used 50 vCPU-minutes."]}}